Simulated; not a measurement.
{"formula": "In2F3", "space_group": "C2/m", "property": "Seebeck coefficient against doping and temperature", "of": {"carriers": "electrons"}, "method": {"name": "Boltzmann equation at a constant relaxation time, on HSE06's bands with spin–orbit coupling, as our own script fitted them to its levels and r²SCAN's", "program": "The DFT code and BoltzTraP2 26.3.1", "known_error": "In our only tests with gaps over 1 eV in r²SCAN, on three oxides and TiCoSb, whose gaps reach 2.2 eV, it fell short of all 14 measured coefficients, typically by a third."}, "notes": ["BoltzTraP2 interpolated the bands from 427 k-points that symmetry leaves distinct, and misses further points near the edges by about 1 meV.", "Each mass is that of one parabolic band with as many electrons and the same conductivity or Seebeck coefficient.", "The values without an axis are for grains of all orientations side by side. In so low a symmetry the axes are the conductivity's principal ones, which are found anew at each doping and temperature.", "While one sign of carrier conducts, the coefficient depends on how the relaxation time changes with energy, and not on its length. The second set of values has scattering in proportion to the density of states, which in doped crystals missed measurements by more, nearly always falling short, and sometimes had the wrong sign.", "The highest power factor is sought among the dopings of 10¹⁷ to 10²¹ per cm³ that give the coefficient the carriers' own sign, and leave the Fermi level within 0.5 eV of the gap.", "Doping only moves the Fermi level in the static crystal's bands, which is crude at 10²¹ per cm³. Phonon drag and polarons are left out, and whether the crystal can be so doped or so heated isn't calculated.", "The remaining notes are on the crystal's structure and ground state.", "The gap of a halide in r²SCAN is typically 25 to 35% too narrow, by our tests."], "caution": "Some of these results are doubtful; see the notes after them.", "values": {"net_doping_per_cm3": [1e+18, 1e+19, 1e+20, 1e+21], "seebeck_coefficient_microvolt_per_K": {"300 K": [-433, -241, -86, -23], "600 K": [-528, -331, -153, -47], "900 K": [-586, -389, -202, -70]}, "seebeck_coefficient_with_scattering_by_density_of_states_microvolt_per_K": {"300 K": [-381, -193, -54, -17], "600 K": [-471, -276, -102, -21], "900 K": [-524, -327, -142, -27]}, "seebeck_coefficient_by_axis_microvolt_per_K": {"best conducting": {"300 K": [-435, -243, -89, -24], "600 K": [-532, -336, -158, -49], "900 K": [-592, -395, -208, -72]}, "second": {"300 K": [-435, -243, -89, -26], "600 K": [-533, -337, -160, -49], "900 K": [-595, -398, -212, -71]}, "third": {"300 K": [-427, -234, -77, -12], "600 K": [-511, -315, -132, -33], "900 K": [-559, -362, -172, -60]}}, "conductivity_over_relaxation_time_1e18_per_ohm_m_s": {"300 K": [0.046, 0.45, 4.3, 33], "600 K": [0.044, 0.43, 4.2, 33], "900 K": [0.041, 0.41, 4.0, 32]}, "conductivity_over_relaxation_time_by_axis_1e18_per_ohm_m_s": {"best conducting": {"300 K": [0.067, 0.67, 6.5, 56], "600 K": [0.065, 0.65, 6.4, 55], "900 K": [0.063, 0.63, 6.2, 53]}, "second": {"300 K": [0.036, 0.36, 3.5, 33], "600 K": [0.035, 0.35, 3.5, 32], "900 K": [0.034, 0.34, 3.4, 31]}, "third": {"300 K": [0.035, 0.34, 3.0, 11], "600 K": [0.03, 0.3, 2.7, 11], "900 K": [0.026, 0.26, 2.3, 11]}}, "undoped_seebeck_coefficient_microvolt_per_K": {"900 K": -172}, "undoped_seebeck_coefficient_with_scattering_by_density_of_states_microvolt_per_K": {"900 K": -604}, "undoped_seebeck_coefficient_by_axis_microvolt_per_K": {"best conducting": {"900 K": 18}, "second": {"900 K": -274}, "third": {"900 K": -707}}, "undoped_conductivity_over_relaxation_time_1e18_per_ohm_m_s": {"900 K": 0.00013}, "undoped_conductivity_over_relaxation_time_by_axis_1e18_per_ohm_m_s": {"best conducting": {"900 K": 0.00023}, "second": {"900 K": 0.0001}, "third": {"900 K": 6.3e-05}}, "undoped_carriers_of_each_sign_per_cm3": {"900 K": 1900000000000000.0}, "fermi_level_above_the_conduction_band_bottom_eV": {"300 K": [-0.06, 0.0, 0.11, 0.45], "600 K": [-0.19, -0.06, 0.09, 0.45], "900 K": [-0.33, -0.15, 0.06, 0.43]}, "conductivity_mass_in_electron_masses": {"300 K": [0.62, 0.62, 0.65, 0.85], "600 K": [0.65, 0.65, 0.68, 0.87], "900 K": [0.69, 0.69, 0.71, 0.89]}, "seebeck_mass_in_electron_masses": {"300 K": [0.63, 0.63, 0.65, 0.78], "600 K": [0.65, 0.65, 0.67, 0.79], "900 K": [0.68, 0.68, 0.7, 0.81]}, "highest_power_factor_over_relaxation_time_1e10_W_per_m_K2_s": {"300 K": 3.4, "600 K": 9.9, "900 K": 19}, "doping_at_that_power_factor_per_cm3": {"300 K": 5e+19, "600 K": 2e+20, "900 K": 3e+20}, "seebeck_coefficient_at_that_power_factor_microvolt_per_K": {"300 K": -127, "600 K": -124, "900 K": -124}, "gap_of_these_bands_eV": 1.72}, "structure": {"cell": {"a": 15.227, "b": 4.276, "c": 5.999, "beta": 112.8}, "sites": [["In", "4i", 0.0349, 0, 0.2507], ["In", "4i", 0.2676, 0, 0.7979], ["F", "4i", 0.0874, 0, 0.6434], ["F", "4i", 0.1932, 0, 0.377], ["F", "4i", 0.438, 0, 0.6792]], "relaxed_in": "r²SCAN", "starting_structure": "a calculated one from the Alexandria database"}, "ground_state": {"method": "r²SCAN", "program": "dft", "energy_above_hull_meV_per_atom": 1, "magnetic_order": "none"}, "notes_on_the_results": {"notes": ["The bands are r²SCAN's, corrected by a fit to HSE06's own levels at 43 k-points. Near the edges the fit misses a point that is left out of it by about 2 meV, on average.", "The bands have a gap of 1.72 eV, against a gap of 1.27 eV in r²SCAN with spin–orbit coupling.", "Within 0.3 eV of their bottom, the conduction bands have minima at the zone-boundary point k = (0, 0, 0.5) (one valley). Here k is in the reciprocal axes of the conventional cell. Valleys with a barrier of under 15 meV between them count as one.", "The undoped values hang on the gap, and the coefficient above all on the assumption that electrons and holes have the same relaxation time. At 900 K they hold only for a perfect crystal, since a real one's defects can outnumber so few carriers. At 900 K the coefficient can be tens of μV/K off, since the sums count no state over 18 kT from the Fermi level. At 300 and 600 K the gap is too wide for the sums to give them."]}, "run_times": {"this_property": ["r²SCAN+SOC single point with band energies, 6 runs (10 atoms, 48 k-points): from 6 s (bands at 8 k-points) to 25 s (bands at 153 k-points) on 16 vCPUs (AMD EPYC), summing to 96 s.", "Gaussian-process model of a hybrid's correction to the bands, 3 runs: 1 s each on 4 vCPUs (Intel Xeon), summing to 3 s.", "HSE06+SOC single point with band energies, 2 runs (10 atoms, 36 k-points, light settings): 48 s (bands at 18 k-points) and 63 s (bands at 12 k-points) on 16 vCPUs (AMD EPYC).", "BoltzTraP2, band interpolation and Boltzmann transport (10 atoms, 3 bands, 427 irreducible k-points): 5 s on 4 vCPUs (Intel Xeon).", "BoltzTraP2, band interpolation and search for valleys (10 atoms, 3 bands, 427 irreducible k-points): 4 s on 4 vCPUs (Intel Xeon).", "Together these used 56 vCPU-minutes."]}}